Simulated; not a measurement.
{"material": "amorphous SiO₂/largely crystalline HfO₂ with an oxide layer of 75% Pr and 25% Sr", "family": "dipole layers between amorphous silica and largely crystalline hafnia", "design": {"dopant": "Sr", "codopant": "Pr", "share": 75}, "added_cations_1e14_per_cm2": {"Pr": 5.44, "Sr": 1.81}, "method": "Learned potentials made this structure. NEP89 quenched the two films, and PET-MAD relaxed them, and then, with every mass set to 25 u, melted the middle of the stack at 5000 K, held it at 3200 K for 4.5 ps, cooled it to 1400 K in 9 ps and then to 100 K, and relaxed it. r²SCAN in our DFT code at 500 eV (PAW, Γ point, dipole correction) then relaxed it for up to 12 steps, towards 0.12 eV/Å. Atoms tagged 0 stayed where the potentials put them, and those tagged 2 moved as one body. The undoped stacks' and crystalline oxides' values were calculated beforehand in our DFT code, with the same PAW files. A threshold shift is the vacuum step of a blank, which is the same stack with a layer of HfO₂, less this stack's. The learned potential is poor for open 4f shells, so it melted La in place of Pr, and only the DFT relaxation tells the two apart. There Pr is trivalent, with its 4f electrons held in the core, so their levels are left out of the gap.", "check_against_measurements": "This method missed its check: for six elements, differences between mean shifts were 0.32 V off, where 0.25 was allowed and predicting no change gives 0.44. That supports a large change's direction, and not its size. The other quantities are unchecked. No measured shift was compared for Pr. Measured with Sr alone, in other stacks: the most negative of five caps of unknown dose (Kirsch et al., Applied Physics Letters, 2008), whose shifts were 0.25 to 0.6 V in size (Sivasubramani et al., VLSI Symposium 2007).", "limits": "There is no silicon channel, gate metal or fixed charge, and the layer was put at the interface by hand. The potentials have no explicit long-range electrostatics. PET-MAD's energies favour large dipoles more than r²SCAN's do, so it probably exaggerates differences between layers. The slab's free faces can set its gap. The melt's height is fixed by an assumed volume for each oxide, which the added thickness mostly repeats.", "note": "This is one small glass. Its step scatters from glass to glass by 0.6 to 1.2 V, depending on the layer, so only the mean of many is a prediction. A state's shares are as our DFT code divides it among the atoms, and another division would give other shares.", "caution": "Some of these results are doubtful; see the notes after them.", "zero_of_the_shifts": "The blank only adds HfO₂ to HfO₂, which should shift nothing, yet its vacuum step lies 0.26 ± 0.05 V from that of the stack with no layer, for an unknown cause. So the zero of these shifts is unsure by about that much, and those from the blank were mostly more negative than the measured ones.", "threshold_shift_of_all_cells_V": {"mean": -0.801, "standard_error": 0.067, "cells": 128, "mean_from_the_stack_with_no_layer": -0.536}, "r2SCAN": {"vacuum_step_hafnia_less_silica_eV": -0.171, "slab_gap_eV": 4.09, "highest_filled_state_shares": {"O": 0.96, "Si": 0.0, "Hf": 0.04, "Sr": 0.0, "Pr": 0.0}, "lowest_empty_state_shares": {"O": 0.68, "Si": 0.19, "Hf": 0.03, "Sr": 0.04, "Pr": 0.07}, "threshold_shift_V": -0.827, "largest_force_left_eV_per_angstrom": 0.118, "dopants": {"Pr": {"effective_coordination_number": 6.11, "oxygen_bond_angstrom": 2.417, "share_of_its_oxygens_on_Si": 0.52, "share_of_its_oxygens_on_Hf": 0.63}, "Sr": {"effective_coordination_number": 5.25, "oxygen_bond_angstrom": 2.558, "share_of_its_oxygens_on_Si": 0.91, "share_of_its_oxygens_on_Hf": 0.36}}, "Si_O_Si_bridges": 40, "oxygens_on_one_Si": 16, "O_O_bonds": 0}, "structure_from_the_learned_potentials": {"cell_angstrom": [10.5, 10.5, 30.0], "elements": "O O Si Si Si Si O Si O O O Si O O O O O O O O Si Si Si Si O O O O O O O Si O O O O O O Si O Si O O O Si Si Si Si O O Si Si Si O O O Si O O O O O O Si Si Si O O O O O O Hf O O O Hf O Hf O O Hf Hf O Hf O O O O Hf O Hf Hf O O O O O O O O O O O O O O O O Hf O O Hf Hf O Hf O O O O Hf Hf Hf O Hf Hf Hf Hf O O O O O O Hf O O O O Hf Hf O O Hf O O O O Sr Sr Pr Pr O Pr O Pr O Pr O O O O Pr", "tags": "0100001111100111010100100100001000100110110110111110111110110001001100001121112222212221222111221122212121111112122221121212122112112221121121211111111111111111111", "positions_angstrom": [[1.488, 1.186, 7.251], [3.384, 1.103, 10.538], [5.208, 3.607, 6.595], [2.001, 6.512, 8.816], [0.108, 1.765, 7.945], [2.524, 10.424, 7.025], [9.056, 2.791, 11.385], [8.013, 8.0, 14.768], [2.005, 9.611, 11.809], [5.262, 9.889, 12.833], [9.509, 8.019, 15.451], [10.142, 4.735, 8.245], [2.964, 9.984, 8.544], [9.18, 7.913, 10.677], [4.717, 9.406, 10.242], [8.283, 7.747, 13.165], [0.076, 7.246, 5.451], [3.028, 5.833, 12.495], [6.92, 10.474, 6.463], [9.831, 5.121, 15.048], [5.449, 0.636, 6.797], [6.545, 5.991, 6.737], [3.785, 6.346, 11.184], [3.738, 6.014, 6.46], [5.057, 3.62, 8.211], [6.762, 3.962, 10.298], [7.717, 6.801, 5.981], [5.443, 2.107, 6.118], [2.614, 6.814, 5.627], [1.752, 9.341, 6.093], [2.561, 7.002, 10.265], [5.653, 4.68, 9.275], [9.348, 0.839, 7.436], [1.266, 7.563, 7.82], [7.342, 5.204, 19.016], [9.539, 5.99, 7.425], [3.376, 6.123, 8.045], [4.867, 7.456, 11.779], [8.313, 4.158, 10.76], [9.103, 8.836, 6.566], [4.267, 10.477, 13.996], [0.218, 1.798, 9.525], [10.342, 3.314, 7.465], [9.2, 0.124, 10.818], [2.992, 5.288, 15.828], [9.23, 7.217, 6.38], [2.371, 0.66, 11.803], [9.317, 3.659, 15.464], [4.571, 5.235, 10.33], [9.128, 4.479, 9.437], [10.038, 1.522, 10.955], [4.172, 0.146, 9.422], [5.499, 8.955, 11.544], [3.38, 4.052, 14.823], [8.431, 5.451, 11.76], [0.149, 6.646, 12.544], [9.154, 6.941, 12.038], [7.96, 9.428, 8.66], [0.916, 1.531, 11.89], [7.244, 9.325, 15.36], [6.523, 4.466, 6.169], [3.907, 4.44, 6.032], [3.986, 0.092, 6.278], [8.372, 9.291, 10.269], [1.427, 7.761, 6.203], [8.323, 10.082, 7.234], [4.376, 6.086, 16.051], [7.038, 9.126, 11.151], [5.176, 6.732, 6.27], [1.083, 5.178, 8.856], [6.45, 5.825, 8.387], [5.37, 0.556, 8.417], [7.532, 1.516, 20.439], [1.932, 0.903, 16.758], [7.455, 4.235, 22.726], [0.681, 8.094, 17.638], [7.406, 6.842, 20.323], [7.932, 3.16, 14.784], [7.456, 8.016, 24.105], [0.46, 6.769, 22.524], [3.955, 4.24, 22.736], [5.706, 5.351, 23.01], [3.953, 8.019, 24.111], [4.256, 8.297, 18.588], [5.706, 0.107, 23.018], [0.455, 4.24, 22.736], [9.205, 1.47, 24.498], [9.139, 6.105, 17.547], [2.204, 1.475, 24.505], [3.955, 2.771, 24.129], [5.705, 1.472, 24.496], [0.43, 6.993, 20.461], [0.06, 6.628, 16.387], [9.211, 0.438, 20.962], [2.205, 9.167, 24.542], [2.205, 3.919, 24.549], [7.216, 0.398, 18.719], [5.832, 3.381, 17.08], [9.202, 3.915, 24.547], [0.458, 9.494, 22.726], [3.948, 1.522, 22.542], [5.865, 2.784, 20.246], [2.204, 6.724, 24.489], [3.964, 5.565, 18.946], [7.454, 1.517, 22.54], [0.613, 3.032, 18.705], [2.155, 2.888, 20.703], [5.661, 5.598, 20.854], [0.598, 5.605, 19.008], [5.557, 4.261, 18.947], [2.207, 0.403, 20.749], [3.943, 6.77, 22.525], [0.413, 1.662, 20.397], [0.457, 8.017, 24.11], [5.707, 9.163, 24.537], [2.205, 0.113, 23.023], [7.455, 9.49, 22.719], [5.721, 8.114, 20.778], [3.766, 3.017, 18.804], [3.953, 9.494, 22.726], [5.705, 9.546, 19.365], [0.455, 2.77, 24.13], [3.896, 1.688, 20.393], [9.206, 6.72, 24.477], [9.316, 4.551, 18.86], [9.205, 5.351, 23.009], [2.205, 5.357, 23.014], [3.96, 6.986, 20.393], [5.678, 0.351, 20.946], [5.708, 3.917, 24.548], [0.135, 2.704, 15.21], [4.257, 0.452, 18.758], [5.703, 6.723, 24.476], [0.457, 1.522, 22.543], [7.455, 2.768, 24.126], [2.136, 8.05, 20.298], [2.28, 5.6, 20.925], [9.204, 9.16, 24.535], [1.851, 6.296, 15.202], [0.182, 1.738, 17.092], [9.207, 0.107, 23.019], [9.196, 5.565, 20.829], [7.453, 6.763, 22.522], [2.23, 4.352, 19.262], [9.063, 3.347, 17.092], [6.975, 8.122, 18.521], [2.296, 4.534, 17.088], [8.968, 2.829, 20.024], [6.029, 4.724, 14.752], [1.206, 4.299, 13.424], [1.989, 7.878, 13.222], [5.321, 8.086, 16.323], [6.981, 6.825, 15.232], [9.047, 9.152, 18.001], [3.176, 0.972, 13.22], [2.225, 9.634, 18.517], [9.228, 8.009, 20.114], [3.654, 2.325, 16.526], [3.632, 9.158, 14.717], [0.206, 0.44, 18.79], [5.045, 0.891, 15.099], [9.222, 0.535, 16.561], [7.186, 1.389, 16.222]]}, "structure_after_r2SCAN": {"cell_angstrom": [10.5, 10.5, 30.0], "elements": "O O Si Si Si Si O Si O O O Si O O O O O O O O Si Si Si Si O O O O O O O Si O O O O O O Si O Si O O O Si Si Si Si O O Si Si Si O O O Si O O O O O O Si Si Si O O O O O O Hf O O O Hf O Hf O O Hf Hf O Hf O O O O Hf O Hf Hf O O O O O O O O O O O O O O O O Hf O O Hf Hf O Hf O O O O Hf Hf Hf O Hf Hf Hf Hf O O O O O O Hf O O O O Hf Hf O O Hf O O O O Sr Sr Pr Pr O Pr O Pr O Pr O O O O Pr", "tags": "0100001111100111010100100100001000100110110110111110111110110001001100001121112222212221222111221122212121111112122221121212122112112221121121211111111111111111111", "positions_angstrom": [[1.488, 1.186, 7.251], [3.367, 1.072, 10.549], [5.208, 3.607, 6.595], [2.001, 6.512, 8.816], [0.108, 1.765, 7.945], [2.524, 10.424, 7.025], [9.043, 2.72, 11.344], [7.81, 7.64, 14.6], [1.908, 9.521, 11.674], [5.205, 9.767, 12.795], [9.269, 7.628, 15.359], [10.142, 4.735, 8.245], [2.964, 9.984, 8.544], [9.054, 7.795, 10.55], [4.722, 9.384, 10.202], [8.223, 7.641, 13.009], [0.076, 7.246, 5.451], [3.112, 5.941, 12.51], [6.92, 10.474, 6.463], [9.569, 4.817, 14.785], [5.449, 0.636, 6.797], [6.545, 5.991, 6.737], [3.847, 6.365, 11.164], [3.738, 6.014, 6.46], [5.057, 3.62, 8.211], [6.742, 3.825, 10.192], [7.717, 6.801, 5.981], [5.443, 2.107, 6.118], [2.614, 6.814, 5.627], [1.752, 9.341, 6.093], [2.59, 6.99, 10.253], [5.653, 4.68, 9.275], [9.348, 0.839, 7.436], [1.266, 7.563, 7.82], [6.856, 4.851, 18.637], [9.539, 5.99, 7.425], [3.376, 6.123, 8.045], [5.079, 7.364, 11.587], [8.263, 4.054, 10.702], [9.103, 8.836, 6.566], [4.089, 10.176, 13.903], [0.219, 1.788, 9.519], [10.342, 3.314, 7.465], [9.273, 0.03, 10.784], [2.637, 5.016, 15.48], [9.23, 7.217, 6.38], [2.31, 0.549, 11.756], [8.943, 3.359, 15.07], [4.552, 5.17, 10.33], [9.138, 4.454, 9.438], [10.038, 1.451, 10.933], [4.172, 0.146, 9.422], [5.538, 8.917, 11.478], [2.955, 3.78, 14.442], [8.228, 5.345, 11.681], [0.019, 6.386, 12.262], [9.022, 6.79, 11.886], [7.96, 9.428, 8.66], [0.9, 1.485, 11.867], [7.006, 8.908, 15.271], [6.523, 4.466, 6.169], [3.907, 4.44, 6.032], [3.986, 0.092, 6.278], [8.371, 9.252, 10.246], [1.427, 7.761, 6.203], [8.323, 10.082, 7.234], [4.075, 5.67, 15.776], [7.057, 9.253, 11.15], [5.176, 6.732, 6.27], [1.083, 5.178, 8.856], [6.45, 5.825, 8.387], [5.37, 0.556, 8.417], [7.057, 1.187, 20.007], [1.559, 0.54, 16.352], [6.974, 3.909, 22.264], [0.185, 7.691, 17.646], [6.944, 6.542, 19.877], [7.559, 2.908, 14.363], [6.975, 7.69, 23.643], [-0.021, 6.443, 22.062], [3.474, 3.914, 22.274], [5.225, 5.025, 22.547], [3.472, 7.692, 23.649], [3.79, 7.98, 18.148], [5.225, -0.219, 22.556], [-0.026, 3.913, 22.273], [8.724, 1.144, 24.036], [8.588, 5.713, 17.124], [1.723, 1.148, 24.043], [3.474, 2.444, 23.667], [5.224, 1.146, 24.033], [-0.023, 6.723, 19.929], [-0.217, 6.149, 16.345], [8.728, 0.113, 20.502], [1.724, 8.841, 24.08], [1.724, 3.593, 24.086], [6.763, 0.085, 18.257], [5.424, 3.029, 16.717], [8.721, 3.589, 24.085], [-0.023, 9.167, 22.263], [3.467, 1.195, 22.08], [5.378, 2.459, 19.829], [1.723, 6.398, 24.027], [3.467, 5.241, 18.534], [6.973, 1.191, 22.078], [0.152, 2.7, 18.295], [1.698, 2.564, 20.289], [5.161, 5.277, 20.408], [0.137, 5.274, 18.437], [5.072, 3.954, 18.556], [1.733, 0.08, 20.286], [3.462, 6.443, 22.063], [-0.07, 1.334, 19.954], [-0.024, 7.691, 23.648], [5.226, 8.837, 24.075], [1.724, -0.213, 22.561], [6.974, 9.164, 22.257], [5.254, 7.803, 20.332], [3.29, 2.704, 18.367], [3.473, 9.168, 22.264], [5.237, 9.24, 18.922], [-0.026, 2.444, 23.668], [3.431, 1.377, 19.96], [8.726, 6.394, 24.015], [8.816, 4.209, 18.465], [8.724, 5.024, 22.547], [1.724, 5.031, 22.552], [3.489, 6.679, 19.957], [5.222, 0.021, 20.494], [5.227, 3.59, 24.086], [-0.252, 2.389, 14.785], [3.801, 0.142, 18.349], [5.222, 6.396, 24.014], [-0.024, 1.196, 22.081], [6.974, 2.442, 23.664], [1.714, 7.756, 19.966], [1.722, 5.287, 20.452], [8.723, 8.834, 24.073], [1.548, 6.132, 14.954], [-0.187, 1.392, 16.652], [8.726, -0.219, 22.556], [8.794, 5.229, 20.346], [6.973, 6.437, 22.06], [1.752, 4.013, 18.848], [8.639, 2.97, 16.674], [6.5, 7.785, 18.083], [1.814, 4.249, 16.662], [8.479, 2.487, 19.583], [5.64, 4.415, 14.354], [0.837, 4.069, 13.15], [1.711, 7.721, 13.096], [5.059, 7.676, 16.029], [6.723, 6.453, 14.811], [8.592, 8.848, 17.55], [3.073, 0.78, 13.204], [1.78, 9.35, 18.19], [8.699, 7.687, 19.73], [3.241, 2.046, 16.123], [3.429, 8.811, 14.466], [-0.255, 0.11, 18.357], [4.764, 0.49, 15.118], [8.892, 0.202, 16.101], [6.856, 1.167, 15.96]]}, "notes_on_the_results": {"known_limit": "Where our DFT code holds a lanthanide's 4f shell in the core, it uses pslibrary's PAW files with an added f projector. That projector was set by agreement with VASP, so a repeat in VASP isn't wholly independent. "}, "run_times": ["melt and quench of 2 cells with the learned potential PET-MAD, 64 runs (163 atoms): 2,326 to 5,967 s each on 4 vCPUs (AMD EPYC, Intel Xeon).", "r²SCAN relaxation in our DFT code, 128 runs (163 atoms): 181 to 1,067 s each on 16 vCPUs (AMD EPYC, Intel Xeon).", "HSE06 single point in our DFT code, 4 runs (163 atoms): 485 to 1,467 s each on 16 vCPUs (AMD EPYC, Intel Xeon)."]}